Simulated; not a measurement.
{"series": "Scattering at the faces of Al2La (C15), flat and bare", "what_changes": "the face", "about": "These values are gathered from the members' own records, and the series may have further members that aren't given here. A pair of members is compared in the methods that have both. The methods disagree on it if two put it in opposite orders, each by more than any stated margin, and it's otherwise too close to tell if one is within that margin. Signs are counted likewise. A percentage is null where the mean size is within the margin. Agreement between methods doesn't show that they're right.", "quantities": [{"quantity": "drift_lost", "methods_and_checks": ["Plane-wave PAW DFT in the DFT code gave the probabilities with which the face reflects each Bloch state at the Fermi level of a half-infinite crystal into each other one. Boltzmann's equation then gave what that costs a current along the face, with the crystal's own band velocities and one mean free path for all states. Nothing is fitted. Each face is flat, and was relaxed in r²SCAN in its smallest repeat. All methods share those structures. Faces and their endings were chosen by their geometry, and not by their energies. drift_lost is 0 for a face that keeps every electron's velocity along it, and 1 for a diffuse one, and it passes 1 where electrons are turned back. One minus it is the specularity that gives a thick film the same resistivity under Fuchs' boundary condition on this crystal's own Fermi surface. That isn't the one that the free-electron formula would fit, nor the share that keeps its wavevector. The added resistivity times the thickness is for one such face on a film that is much thicker than the mean free path, and doesn't depend on that path. Both are means over the current's directions in the face, unless one is named. A point defect's cross-section is the rise in drift_lost over the flat bare face's, times the area for each defect. The atoms are frozen. Left out are roughness on scales beyond the cell, any conduction by surface states or by a covering layer itself, collisions while an electron lingers at the face, and a thin film's own quantised bands. This method missed its lab check. The main method differed from 14 measured rises in resistivity of thin single-crystal films, of 6 elemental metals, by a factor of 1.8 on average (all too low), with a guessed roughness or cover and the other face diffuse. In the one magnet it was over fourfold too low. It differed from 12 measured effects of covering or roughening a face by a factor of 2.0 on average, and on differences between one metal's covers did hardly better than predicting none. Nearly all of those measurements are from one laboratory. No compound has a firm check. Earlier calculations of scattering at faces missed too. For adsorbates in eight small cells, a cutoff of 570 eV, a thicker slab and a denser self-consistent mesh each moved drift_lost by at most 1.5%, four times the summed k-points by at most 3% (but one bare face's by 7%), and a deeper and finer relaxation by at most 6%. Cells 1.5 times as wide moved it by at most 3% for four rough faces and by +13% for an oxidised one, and raised four lone adsorbates' cross-sections by 0 to 23%. A smearing of 0.2 eV can itself change a face's reflections. Quantum wave packets, in tight-binding models fitted to DFT, were run on wide unrelaxed films 4 to 10 nm thick, with a lifetime of 15 fs. Their rise over the bulk's resistivity was the following multiple of this model's for the same finite film: 1.07 to 1.4 for rough Cu(111) and Cu(100), 1.4 to 1.6 for rough Rh(111), 1.6 to 2.4 for rough Mo(100), 0.8 to 0.9 for flat Cu(111), 1.2 to 1.3 for flat Rh(111), and 1.6 to 1.9 for flat Mo(100). On flat Cu(100) they gave a rise of 2 to 4%, where this model gives under 0.5%."], "members": [{"member": "Al2La(111), ending in Al that lies 1.76 Å above the next layer, of La", "r²SCAN": 0.928, "PBEsol": 0.963, "LAK": 0.904}, {"member": "Al2La(100), ending in Al", "r²SCAN": 0.414, "PBEsol": 0.432, "LAK": 0.4}], "agreement": {"margin": 0.02, "all methods": {"on_each_member's_sign": {"agree": 2, "disagree": 0}, "on_each_pair's_order": {"agree": 1, "disagree": 0}}, "PBEsol against r²SCAN": {"on_each_member's_sign": {"agree": 2, "disagree": 0}, "on_each_pair's_order": {"agree": 1, "disagree": 0}, "mean_difference": 0.0265, "mean_absolute_difference_as_percent_of_the_mean_size": 3.9, "mean_absolute_difference_in_changes_between_members_as_percent_of_their_mean_size": 3.3}, "LAK against r²SCAN": {"on_each_member's_sign": {"agree": 2, "disagree": 0}, "on_each_pair's_order": {"agree": 1, "disagree": 0}, "mean_difference": -0.019, "mean_absolute_difference_as_percent_of_the_mean_size": 2.8, "mean_absolute_difference_in_changes_between_members_as_percent_of_their_mean_size": 1.9}}}, {"quantity": "one face's added resistivity times the film's thickness, in µΩ cm nm", "methods_and_checks": ["Plane-wave PAW DFT in the DFT code gave the probabilities with which the face reflects each Bloch state at the Fermi level of a half-infinite crystal into each other one. Boltzmann's equation then gave what that costs a current along the face, with the crystal's own band velocities and one mean free path for all states. Nothing is fitted. Each face is flat, and was relaxed in r²SCAN in its smallest repeat. All methods share those structures. Faces and their endings were chosen by their geometry, and not by their energies. drift_lost is 0 for a face that keeps every electron's velocity along it, and 1 for a diffuse one, and it passes 1 where electrons are turned back. One minus it is the specularity that gives a thick film the same resistivity under Fuchs' boundary condition on this crystal's own Fermi surface. That isn't the one that the free-electron formula would fit, nor the share that keeps its wavevector. The added resistivity times the thickness is for one such face on a film that is much thicker than the mean free path, and doesn't depend on that path. Both are means over the current's directions in the face, unless one is named. A point defect's cross-section is the rise in drift_lost over the flat bare face's, times the area for each defect. The atoms are frozen. Left out are roughness on scales beyond the cell, any conduction by surface states or by a covering layer itself, collisions while an electron lingers at the face, and a thin film's own quantised bands. This method missed its lab check. The main method differed from 14 measured rises in resistivity of thin single-crystal films, of 6 elemental metals, by a factor of 1.8 on average (all too low), with a guessed roughness or cover and the other face diffuse. In the one magnet it was over fourfold too low. It differed from 12 measured effects of covering or roughening a face by a factor of 2.0 on average, and on differences between one metal's covers did hardly better than predicting none. Nearly all of those measurements are from one laboratory. No compound has a firm check. Earlier calculations of scattering at faces missed too. For adsorbates in eight small cells, a cutoff of 570 eV, a thicker slab and a denser self-consistent mesh each moved drift_lost by at most 1.5%, four times the summed k-points by at most 3% (but one bare face's by 7%), and a deeper and finer relaxation by at most 6%. Cells 1.5 times as wide moved it by at most 3% for four rough faces and by +13% for an oxidised one, and raised four lone adsorbates' cross-sections by 0 to 23%. A smearing of 0.2 eV can itself change a face's reflections. Quantum wave packets, in tight-binding models fitted to DFT, were run on wide unrelaxed films 4 to 10 nm thick, with a lifetime of 15 fs. Their rise over the bulk's resistivity was the following multiple of this model's for the same finite film: 1.07 to 1.4 for rough Cu(111) and Cu(100), 1.4 to 1.6 for rough Rh(111), 1.6 to 2.4 for rough Mo(100), 0.8 to 0.9 for flat Cu(111), 1.2 to 1.3 for flat Rh(111), and 1.6 to 1.9 for flat Mo(100). On flat Cu(100) they gave a rise of 2 to 4%, where this model gives under 0.5%."], "members": [{"member": "Al2La(111), ending in Al that lies 1.76 Å above the next layer, of La", "r²SCAN": 28.74, "PBEsol": 28.63, "LAK": 28.42}, {"member": "Al2La(100), ending in Al", "r²SCAN": 12.95, "PBEsol": 13.11, "LAK": 12.68}], "agreement": {"margin": 0.3, "all methods": {"on_each_member's_sign": {"agree": 2, "disagree": 0}, "on_each_pair's_order": {"agree": 1, "disagree": 0}}, "PBEsol against r²SCAN": {"on_each_member's_sign": {"agree": 2, "disagree": 0}, "on_each_pair's_order": {"agree": 1, "disagree": 0}, "mean_difference": 0.025, "mean_absolute_difference_as_percent_of_the_mean_size": 0.6, "mean_absolute_difference_in_changes_between_members_as_percent_of_their_mean_size": 1.7}, "LAK against r²SCAN": {"on_each_member's_sign": {"agree": 2, "disagree": 0}, "on_each_pair's_order": {"agree": 1, "disagree": 0}, "mean_difference": -0.295, "mean_absolute_difference_as_percent_of_the_mean_size": 1.4, "mean_absolute_difference_in_changes_between_members_as_percent_of_their_mean_size": 0.3}}}]}